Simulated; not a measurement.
{"formula": "Na2CuCl4", "space_group": "C2/m", "property": "relaxed structure and formation energy", "method": {"name": "r²SCAN", "program": "dft", "known_error": "On oxides and halides in our tests, it missed measured formation enthalpies by 0.07 eV per atom and volumes by 1% on average. Its competing phases and elements may have used any of our builds. Put on one zero, their energies agreed within 0.13 meV per atom in nine of ten, but about one magnetic run in fifty ended in another state."}, "notes": ["A learned potential took the relaxation's first steps, and DFT finished it. No distortion of lower symmetry was looked for, except any that an order of spins or orbitals brings, so the crystal may be unstable against one.", "The hull is built from a list of measured and predicted phases of these elements, in the same method. Most of those were relaxed by a learned potential and then loosely by DFT, which in a few left the potential's cell as it was.", "In our tests the cohesive energies of 22 transition metals missed by 0.4 eV per atom on average, and a compound carries its elements' errors in proportion.", "A label such as Cl1 counts that element's sites, in the structure's order.", "The formation energy is relative to bcc Na, fcc Cu and Cl₂ molecules.", "Its gap is called direct or indirect in the zone of the magnetic cell, which is twice as large as the crystal's primitive cell and folds its bands.", "r²SCAN can choose the wrong magnetic order, or give one to a crystal that really has none."], "caution": "Some of these results are doubtful; see the notes after them.", "structure": {"cell": {"a": 7.971, "b": 10.732, "c": 3.891, "beta": 90.79}, "sites": [["Na", "4e", 0.25, 0.25, 0], ["Cu", "2c", 0, 0, 0.5], ["Cl", "4h", 0, 0.218, 0.5], ["Cl", "4i", 0.2206, 0, 0.8797]], "relaxed_in": "r²SCAN", "before_relaxation": {"source": "a calculated one, made by putting other elements into a structure from the Materials Project or the Crystallography Open Database and relaxing it with the learned potential PET-OMat", "space_group": "C2/m", "cell": {"a": 8.082, "b": 10.763, "c": 4.017, "beta": 91.45}, "sites": [["Na", "4e", 0.25, 0.25, 0], ["Cu", "2c", 0, 0, 0.5], ["Cl", "4h", 0, 0.2179, 0.5], ["Cl", "4i", 0.2226, 0, 0.8644]]}}, "values": {"formation_energy_eV_per_atom": -1.506, "energy_above_hull_meV_per_atom": 17, "cohesive_energy_eV_per_atom": 3.11, "band_gap_eV": 1.3, "gap_is_direct": false, "least_direct_gap_eV": 1.36, "density_g_per_cm3": 2.51, "volume_Å3_per_atom": 23.77, "magnetic_order": "antiferromagnetic", "kind_of_order_is_decided_in_this_method": true, "net_moment_μB_per_formula_unit": 0.0, "dimensions_of_bonding": 3, "is_polar": false, "nearest_neighbours_Å": {"Cu–Cl": 2.28, "Na–Cl": 2.73}, "neighbours": {"Na": "6 Cl (2 at 2.73, 2 at 2.79 and 2 at 2.83 Å) [NaCl₆ octahedron, angles 73 to 107°]", "Cu": "6 Cl (2 at 2.28, 2 at 2.34 and 2 at 3.01 Å)", "Cl1": "1 Cu at 2.34 Å and 4 Na (2 at 2.79 and 2 at 2.83 Å)", "Cl2": "2 Cu at 2.28 and 3.01 Å and 2 Na at 2.73 Å"}, "shortest_distances_of_other_pairs_Å": {"Na–Cu": 3.85, "Na–Na": 3.89, "Cu–Cu": 3.89}, "lowest_mixture_of_other_formulas": [{"formula": "NaCl", "space_group": "Fm-3m", "share_of_atoms": 0.571, "formation_energy_eV_per_atom": -2.098, "structure_is_from": "the Materials Project"}, {"formula": "CuCl2", "space_group": "C2/m", "share_of_atoms": 0.429, "formation_energy_eV_per_atom": -0.755, "structure_is_from": "the Materials Project"}], "energy_above_that_mixture_meV_per_atom": 17}, "notes_on_the_results": {"notes": ["Through its 6 Cl, Na shares edges with 4 Na and 4 Cu, and corners with 6 Na (Na–Cl–Na 158 to 166°). Through its 6 Cl, Cu shares edges with 8 Na and 2 Cu.", "Another structure of this formula, one built by analogy with a form of Cs₂CuCl₄, in space group Pnma, lies 55 meV per atom above the crystal.", "Without a U, the gap in r²SCAN of a compound with moments on an open d shell can be several times too narrow."]}, "run_times": {"relaxation_and_ground_state": ["r²SCAN single point, 8 runs: from 6 s (7 atoms, 54 k-points, light settings) to 37 s (7 atoms, 240 k-points, spin-polarised) on 4 vCPUs (Intel Xeon), summing to 2.7 min.", "r²SCAN single point, 4 runs (spin-polarised): from 4 s (14 atoms, 32 k-points, light settings) to 24 s (7 atoms, 256 k-points) on 16 vCPUs, summing to 49 s.", "r²SCAN relaxation (7 atoms, 54 k-points, spin-polarised, 5 steps): 50 s on 4 vCPUs (Intel Xeon).", "r²SCAN single point with band energies, 2 runs (14 atoms, 128 k-points, spin-polarised): 46 s (bands at 76 k-points) and 55 s (bands at 25 k-points) on 16 vCPUs (Intel Xeon).", "Together these used 54 vCPU-minutes."]}}